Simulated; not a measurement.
{"formula": "Sr3Au4Al2", "space_group": "C2/m", "property": "Bader charges", "method": {"name": "r²SCAN, with Bader's analysis of the density", "program": "our DFT code", "known_error": "In our tests on over 100 crystals, our DFT code's and VASP's mean charges of an element differed by 0.01 e in the median, and by about 0.3 e at most, in perchlorates, where our DFT code's match a calculation with all the electrons."}, "notes": ["Sites are numbered by element in the order of the structure's list, and are given only where an element's atoms differ by 0.05 e or more.", "A Bader charge is not an oxidation state: in a salt it's usually smaller, and in an alloy it also counts how the atoms share the space.", "Our own script averages the atoms' charges, and gives any maximum of the density on a bond between two like atoms of a non-metal or metalloid to those atoms.", "Electrons between the atoms, as in an electride, count as an atom's unless the density has a maximum there.", "The values leave out spin–orbit coupling."], "values": {"mean_charges_e": {"Sr": 1.4, "Au": -1.74, "Al": 1.37}, "charges_of_unlike_sites_e": {"Sr1": 1.45, "Sr2": 1.38, "Au1": -2.09, "Au2": -1.39}, "mean_basin_volumes_Å3": {"Sr": 19.4, "Au": 35.5, "Al": 12.2}}, "structure": {"cell": {"a": 11.662, "b": 4.6, "c": 9.052, "beta": 112.3}, "sites": [["Sr", "2a", 0, 0, 0], ["Sr", "4i", 0.3754, 0, 0.3049], ["Au", "4i", 0.1104, 0, 0.4142], ["Au", "4i", 0.2794, 0, 0.9183], ["Al", "4i", 0.3255, 0, 0.6584]], "relaxed_in": "r²SCAN", "starting_structure": "a calculated one from the Alexandria database"}, "ground_state": {"method": "r²SCAN", "program": "our DFT code", "energy_above_hull_meV_per_atom": 23, "magnetic_order": "none"}, "run_times": {"this_property": ["Our DFT code, r²SCAN single point with Bader charges (9 atoms, 480 k-points): 17 s on 16 vCPUs (AMD EPYC)."]}}